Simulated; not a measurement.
{"formula": "YZn4Ga2", "space_group": "Cmmm", "property": "electric field gradients and quadrupole couplings", "method": {"name": "r²SCAN", "program": "dft", "known_error": "In our tests on 74 crystals, 83 quadrupole couplings of various elements lay typically 10% from the measured ones, and within 25% four times in five, though small ones can be far off."}, "notes": ["The gradients are for atoms at rest. Vzz is the tensor's principal value of largest size. A coupling is the size of eQVzz/h, for the isotope's tabulated quadrupole moment Q (Stone, IAEA, INDC(NDS)-0833, 2021). A site's number counts its element's sites in the structure's order."], "caution": "Some of these results are doubtful; see the notes after them.", "values": {"sites": {"Y": {"Vzz_1e21_V_per_m2": 3.99, "asymmetry": 0.15}, "Zn1": {"Vzz_1e21_V_per_m2": 2.09, "asymmetry": 0.89, "isotope": "67Zn", "quadrupole_coupling_size_MHz": 6.17, "highest_NQR_line_MHz": 1.66}, "Zn2": {"Vzz_1e21_V_per_m2": 1.74, "asymmetry": 0.1, "isotope": "67Zn", "quadrupole_coupling_size_MHz": 5.13, "highest_NQR_line_MHz": 1.54}, "Ga": {"Vzz_1e21_V_per_m2": 2.36, "asymmetry": 0.28, "Vzz_axis": "along b (towards a neighbouring Ga)", "isotope": "69Ga", "quadrupole_coupling_size_MHz": 9.75, "highest_NQR_line_MHz": 4.94}}}, "structure": {"cell": {"a": 4.058, "b": 14.503, "c": 4.017}, "sites": [["Y", "2a", 0, 0, 0], ["Zn", "4i", 0, 0.3093, 0], ["Zn", "4j", 0, 0.1861, 0.5], ["Ga", "4j", 0, 0.4161, 0.5]], "relaxed_in": "r²SCAN", "starting_structure": "a calculated one from the Alexandria database"}, "ground_state": {"method": "r²SCAN", "program": "dft", "energy_above_hull_meV_per_atom": 46, "magnetic_order": "none"}, "notes_on_the_results": {"notes": ["By Löwdin's projections, Ga's p orbital along the axis of Vzz holds 0.98 electrons, and the two across it 1.06 each on average. These counts move charge from anions to cations, so they compare only between sites with like neighbours, and to about 0.03 electron. In our tests an imbalance of under 0.2 electron followed the gradient poorly.", "At Y, Zn1 and Zn2, a coarser mesh of k-points may change the gradient by up to a quarter, or by 0.04 × 10²¹ V/m² where it is small.", "Where the asymmetry is near 1, Vzz's sign and axis say little."]}, "run_times": {"this_property": ["r²SCAN single point with electric field gradients, 2 runs (7 atoms): 14 s (1,584 k-points) and 19 s (3,200 k-points) on 16 vCPUs (AMD EPYC).", "r²SCAN single point (7 atoms, 792 k-points): 30 s on 4 vCPUs (Intel Xeon).", "Together these used 11 vCPU-minutes."]}}